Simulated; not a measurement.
{"formula": "Dy4Te3S4", "space_group": "C2/m", "property": "quasiparticle band gap", "method": {"name": "G₀W₀ from r²SCAN, without phonons or spin–orbit coupling, but for the values that name the coupling", "program": "our DFT code", "known_error": "In our tests on six semiconductors with 4f electrons in the core, G₀W₀ from r²SCAN missed the measured optical gap by up to 0.5 eV, either way."}, "notes": ["The 4f electrons of Dy are held in the core, so this is the gap between the other bands, and any 4f level inside it is missed. There is no harder PAW file with that core, so every run has the usual one for Dy.", "Spin–orbit coupling on Te can narrow the gap by tenths of an eV or more where its p or d states form a band edge, above all a degenerate one.", "Our DFT code gives the quasiparticle levels, and our own scripts extrapolate them in plane waves and k-points and interpolate them onto a denser mesh of k-points.", "Coordinates of k are in the reciprocal axes of the conventional cell.", "The remaining notes are on the crystal's structure and ground state.", "Dy is calculated as trivalent, with its 4f electrons held in the core, so their moment and levels are left out. Its PAW file is pslibrary's, regenerated with an added f projector that was set by agreement with VASP.", "The ground state's values with spin–orbit coupling are our DFT code's without it, plus the changes that VASP finds in r²SCAN, since our DFT code can't add it with our PAW files that hold 4f electrons in the core."], "caution": "Some of these results are doubtful; see the notes after them.", "structure": {"cell": {"a": 6.693, "b": 13.771, "c": 6.68, "beta": 103.2}, "sites": [["Dy", "8j", 0.2394, 0.3394, 0.744], ["Te", "2a", 0, 0, 0], ["Te", "4i", 0.3673, 0, 0.6348], ["S", "4g", 0, 0.2824, 0], ["S", "4h", 0, 0.2113, 0.5]], "relaxed_in": "r²SCAN+rVV10", "starting_structure": "a calculated one from the Materials Project"}, "values": {"band_gap_eV": 2.47, "gap_type": "indirect, but nearly direct", "valence_top_at": "near k = (0, 0.36, 0.5)", "conduction_bottom_at": "zone-boundary point k = (0, 0, 0.5)", "least_direct_gap_eV": 2.51, "least_direct_gap_at": "zone-boundary point k = (0, 0, 0.5)", "numerical_error_eV": 0.07, "quasiparticle_weight_at_valence_top": 0.77, "quasiparticle_weight_at_conduction_bottom": 0.78, "gap_between_the_same_states_in_r²SCAN_eV": 1.65, "gap_between_the_same_states_with_bare_exchange_eV": 6.9, "band_gap_with_spin_orbit_eV": 2.41, "least_direct_gap_with_spin_orbit_eV": 2.44}, "ground_state": {"method": "r²SCAN+rVV10", "program": "our DFT code", "energy_above_hull_meV_per_atom": 0, "band_gap_eV": 1.65, "band_gap_with_spin_orbit_eV": 1.59, "magnetic_order_without_4f_moments": "none"}, "notes_on_the_results": {"notes": ["G₀W₀ starts from r²SCAN without rVV10, whose gap on this structure is 1.65 eV.", "At their nearest, the two edges' k-points lie 0.16 Å⁻¹ apart.", "Other k-points, in another valley or along a flat band, lie so near an edge in energy that whether the gap is direct is too close to tell. Taken at face value, the valence band is 0.02 eV lower at the zone-boundary point k = (0.5, 0.5, 0) than at a point near k = (0, 0.36, 0.5).", "In r²SCAN+rVV10 the valence-band top is at the zone-boundary point k = (0.5, 0.5, 0), where G₀W₀'s band is too near its own top to tell which is higher.", "On 24 k-points, with the screening and the empty bands cut off at 100 eV, G₀W₀'s gap is an unconverged 2.42 eV. Extrapolating the mesh, from 12 and 24 points, changes that by +0.02 eV. Extrapolating the basis, by runs with harder PAW files and cutoffs of up to 260 eV on a coarser mesh, and by a remainder that is fitted to higher cutoffs in small cells, changes it by +0.04 eV. An edge lies between the mesh's points, where the correction is interpolated. The numerical error is about ±0.07 eV, mostly from the basis.", "The gap with spin–orbit coupling is G₀W₀'s, less the 0.06 eV that the coupling takes from the gap in VASP's r²SCAN on this structure. That is only an estimate. The least direct gap with it is estimated in the same way. The coupling can't be added in our DFT code, since our PAW files with 4f electrons in the core are only scalar-relativistic."]}, "run_times": {"this_property": ["Our DFT code, G₀W₀@r²SCAN quasiparticle energies with their ground state, 4 runs (11 atoms): from 16 s (3 k-points, 739 bands, 100 eV screening cutoff) to 52 s (3 k-points, 1,501 bands, 165 eV screening cutoff) on 4 vCPUs, summing to 2.5 min.", "Our DFT code, G₀W₀@r²SCAN quasiparticle energies with their ground state, 2 runs (11 atoms): 16 s (24 k-points, 739 bands, 100 eV screening cutoff) and 44 s (3 k-points, 2,911 bands, 260 eV screening cutoff) on 16 vCPUs (AMD EPYC).", "Our DFT code, r²SCAN+rVV10 single point with band energies (11 atoms, 36 k-points, bands at 9 k-points): 15 s on 4 vCPUs (Intel Xeon).", "Together these used 27 vCPU-minutes."]}}